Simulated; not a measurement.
{"material": "amorphous SiO₂/largely crystalline HfO₂ with an oxide layer of 75% W and 25% Nb", "family": "dipole layers between amorphous silica and largely crystalline hafnia", "design": {"dopant": "W", "codopant": "Nb", "share": 25}, "added_cations_1e14_per_cm2": {"Nb": 1.81, "W": 5.44}, "method": "Learned potentials made this structure. NEP89 quenched the two films, and PET-MAD relaxed them, and then, with every mass set to 25 u, melted the middle of the stack at 5000 K, held it at 3200 K for 4.5 ps, cooled it to 1400 K in 9 ps and then to 100 K, and relaxed it. r²SCAN at 500 eV (PAW, Γ point, dipole correction) then relaxed it for up to 12 steps, towards 0.12 eV/Å. Atoms tagged 0 stayed where the potentials put them, and those tagged 2 moved as one body. The undoped stacks' and crystalline oxides' values were calculated beforehand in the DFT code, with the same PAW files. A threshold shift is the vacuum step of a blank, which is the same stack with a layer of HfO₂, less this stack's.", "check_against_measurements": "This method missed its check: for six elements, differences between mean shifts were 0.32 V off, where 0.25 was allowed and predicting no change gives 0.44. That supports a large change's direction, and not its size. The other quantities are unchecked. No measured shift was compared for Nb. No measured shift was compared for W.", "limits": "There is no silicon channel, gate metal or fixed charge, and the layer was put at the interface by hand. The potentials have no explicit long-range electrostatics. PET-MAD's energies favour large dipoles more than r²SCAN's do, so it probably exaggerates differences between layers. The slab's free faces can set its gap. The melt's height is fixed by an assumed volume for each oxide, which the added thickness mostly repeats.", "note": "This is one small glass. Its step scatters from glass to glass by 0.6 to 1.2 V, depending on the layer, so only the mean of many is a prediction. A state's shares are as the DFT code divides it among the atoms, and another division would give other shares.", "zero_of_the_shifts": "The blank only adds HfO₂ to HfO₂, which should shift nothing, yet its vacuum step lies 0.26 ± 0.05 V from that of the stack with no layer, for an unknown cause. So the zero of these shifts is unsure by about that much, and those from the blank were mostly more negative than the measured ones. This layer's mean shift is negative from the blank and positive from the stack with no layer, so the calculation doesn't show which way it moves a threshold.", "threshold_shift_of_all_cells_V": {"mean": -0.154, "standard_error": 0.077, "cells": 127, "mean_from_the_stack_with_no_layer": 0.11}, "r2SCAN": {"vacuum_step_hafnia_less_silica_eV": -1.212, "slab_gap_eV": 3.235, "highest_filled_state_shares": {"O": 0.95, "Si": 0.01, "Hf": 0.02, "W": 0.01, "Nb": 0.02}, "lowest_empty_state_shares": {"O": 0.39, "Si": 0.0, "Hf": 0.1, "W": 0.5, "Nb": 0.01}, "threshold_shift_V": -0.407, "largest_force_left_eV_per_angstrom": 0.119, "dopants": {"Nb": {"effective_coordination_number": 4.15, "oxygen_bond_angstrom": 1.88, "share_of_its_oxygens_on_Si": 0.3, "share_of_its_oxygens_on_Hf": 0.3}, "W": {"effective_coordination_number": 4.43, "oxygen_bond_angstrom": 1.832, "share_of_its_oxygens_on_Si": 0.21, "share_of_its_oxygens_on_Hf": 0.57}}, "Si_O_Si_bridges": 43, "oxygens_on_one_Si": 10, "O_O_bonds": 0}, "structure_from_the_learned_potentials": {"cell_angstrom": [10.5, 10.5, 31.0], "elements": "O O O O O O Si Si O Si Si O Si Si O O O Si O O O O O Si O Si O O O O O O Si O O Si Si Si O Si O O O O Si O O O Si O O Si Si Si O Si O O O Si O Si O O O Si O O O Si O O O Hf O Hf O O Hf O O O O O Hf Hf O O O O O O Hf O Hf O O O O Hf O O O O O O Hf Hf Hf Hf O O Hf O O O Hf Hf O O O Hf O O O Hf Hf Hf O Hf O O O Hf Hf O O Hf O O O O O Hf O O W O O O O Nb O O O W O O Nb O W O O W O O O O W W O O O O O", "tags": "0100101101011100000011111000011001011101100101010000111000100011111111112112211222121222121121121111222111121211222221222121222221211211121121111111111111111111111111111111111", "positions_angstrom": [[6.141, 8.973, 7.587], [9.135, 3.119, 13.499], [9.391, 1.949, 9.347], [10.166, 5.298, 6.541], [1.08, 7.655, 10.063], [6.963, 2.756, 8.7], [8.344, 3.204, 9.459], [10.382, 1.539, 16.928], [1.742, 6.793, 5.769], [4.708, 8.852, 10.738], [8.683, 5.002, 7.147], [8.614, 0.086, 11.378], [7.995, 3.793, 12.579], [5.424, 2.758, 13.987], [5.403, 3.307, 6.742], [3.148, 7.397, 7.946], [1.824, 9.548, 8.27], [3.17, 6.574, 6.541], [3.683, 3.306, 8.72], [4.172, 9.455, 9.337], [6.147, 9.476, 11.086], [0.051, 2.298, 15.518], [9.656, 6.053, 10.66], [3.056, 3.971, 10.121], [4.756, 7.261, 10.524], [0.199, 6.823, 6.292], [8.494, 9.266, 6.863], [4.538, 7.1, 5.813], [6.724, 8.22, 5.292], [2.622, 2.749, 11.065], [1.286, 2.942, 13.283], [7.877, 6.436, 6.926], [0.592, 8.653, 8.857], [1.746, 4.998, 9.916], [10.077, 9.801, 9.341], [9.016, 0.402, 9.826], [0.788, 6.148, 10.616], [7.543, 9.451, 11.91], [7.638, 0.006, 9.102], [8.233, 6.368, 11.408], [0.299, 4.836, 14.763], [3.407, 5.007, 6.793], [8.854, 4.558, 8.721], [1.2, 6.034, 12.199], [5.357, 8.448, 6.23], [8.14, 5.41, 12.721], [4.016, 9.436, 6.572], [3.967, 2.534, 13.331], [8.147, 7.855, 6.081], [7.968, 3.675, 6.462], [6.979, 1.038, 6.754], [7.304, 10.127, 7.575], [2.553, 2.24, 12.599], [5.357, 5.822, 10.169], [4.213, 8.469, 17.881], [4.506, 4.257, 7.709], [0.11, 7.644, 7.694], [5.345, 5.358, 8.622], [8.17, 7.952, 11.726], [3.329, 9.028, 8.021], [9.567, 7.525, 5.313], [6.842, 2.643, 7.09], [8.199, 3.422, 11.027], [7.449, 6.786, 19.889], [3.743, 9.109, 12.016], [2.663, 9.682, 13.061], [4.3, 4.77, 10.85], [7.181, 9.811, 13.433], [6.928, 5.903, 10.547], [0.058, 3.309, 14.26], [3.089, 9.683, 14.618], [2.252, 0.654, 12.585], [10.312, 3.703, 25.706], [1.681, 9.582, 21.353], [4.888, 6.496, 20.623], [10.311, 10.394, 24.181], [5.061, 9.275, 23.893], [7.999, 0.32, 19.433], [2.183, 2.924, 21.916], [5.06, 6.553, 23.694], [5.062, 4.024, 23.884], [6.809, 3.704, 25.703], [4.114, 2.748, 21.501], [8.561, 9.279, 23.888], [5.343, 4.263, 20.774], [6.811, 5.142, 24.174], [10.313, 6.51, 25.646], [10.309, 1.26, 25.658], [7.178, 0.59, 17.136], [1.56, 9.274, 23.889], [6.824, 7.717, 22.231], [8.068, 4.174, 18.855], [1.56, 7.801, 25.278], [1.758, 1.442, 20.543], [5.082, 0.891, 21.363], [8.562, 4.028, 23.892], [8.123, 9.207, 15.847], [9.835, 0.055, 16.711], [10.372, 10.415, 22.015], [3.982, 6.613, 18.591], [5.069, 1.302, 23.697], [8.561, 6.556, 23.691], [3.308, 8.95, 25.708], [6.875, 4.958, 21.935], [3.553, 0.554, 17.119], [5.91, 2.899, 17.404], [7.382, 2.222, 18.587], [1.561, 2.554, 25.282], [8.362, 6.317, 21.517], [5.06, 7.803, 25.28], [9.806, 9.139, 18.856], [1.81, 8.927, 16.91], [10.313, 5.14, 24.175], [3.312, 6.507, 25.65], [1.565, 6.551, 23.692], [10.309, 8.951, 25.705], [3.311, 10.388, 24.18], [0.951, 7.88, 18.622], [6.81, 6.51, 25.649], [6.811, 8.952, 25.706], [8.562, 1.308, 23.697], [8.69, 0.761, 21.357], [1.563, 4.021, 23.888], [0.556, 7.925, 21.05], [3.312, 3.701, 25.705], [3.312, 5.14, 24.175], [8.56, 7.806, 25.276], [5.062, 2.556, 25.279], [3.314, 1.259, 25.649], [8.394, 6.241, 18.256], [1.557, 1.301, 23.7], [3.141, 7.964, 22.103], [3.316, 0.145, 22.138], [6.811, 10.394, 24.182], [10.057, 3.823, 19.443], [6.872, 0.27, 22.077], [3.12, 2.988, 18.842], [8.561, 2.556, 25.283], [9.23, 2.484, 20.754], [5.141, 9.262, 20.9], [6.815, 1.261, 25.657], [3.178, 4.937, 22.09], [1.214, 4.096, 20.716], [1.508, 6.186, 21.532], [2.84, 4.077, 16.167], [4.632, 6.094, 16.698], [5.628, 4.595, 16.735], [9.708, 7.32, 14.168], [1.338, 8.708, 13.034], [7.532, 8.177, 17.903], [10.1, 6.913, 17.466], [6.72, 10.222, 15.241], [10.194, 5.471, 22.19], [1.983, 9.621, 19.436], [1.918, 6.783, 15.054], [3.466, 9.427, 16.483], [9.754, 5.797, 19.821], [6.52, 3.24, 12.904], [1.483, 5.127, 16.423], [0.525, 4.22, 17.748], [8.45, 9.692, 17.764], [2.249, 6.483, 17.536], [5.952, 1.464, 14.759], [0.823, 7.066, 13.708], [5.291, 9.186, 15.679], [4.328, 0.721, 19.507], [6.291, 2.497, 20.336], [5.129, 4.865, 18.8], [5.038, 7.806, 21.853], [2.712, 1.336, 18.908], [1.277, 1.412, 17.721], [5.364, 4.04, 15.013], [9.369, 2.266, 17.971], [7.224, 5.331, 16.691], [2.355, 6.725, 19.801]]}, "structure_after_r2SCAN": {"cell_angstrom": [10.5, 10.5, 31.0], "elements": "O O O O O O Si Si O Si Si O Si Si O O O Si O O O O O Si O Si O O O O O O Si O O Si Si Si O Si O O O O Si O O O Si O O Si Si Si O Si O O O Si O Si O O O Si O O O Si O O O Hf O Hf O O Hf O O O O O Hf Hf O O O O O O Hf O Hf O O O O Hf O O O O O O Hf Hf Hf Hf O O Hf O O O Hf Hf O O O Hf O O O Hf Hf Hf O Hf O O O Hf Hf O O Hf O O O O O Hf O O W O O O O Nb O O O W O O Nb O W O O W O O O O W W O O O O O", "tags": "0100101101011100000011111000011001011101100101010000111000100011111111112112211222121222121121121111222111121211222221222121222221211211121121111111111111111111111111111111111", "positions_angstrom": [[6.141, 8.973, 7.587], [9.347, 3.254, 13.482], [9.391, 1.949, 9.347], [10.166, 5.298, 6.541], [1.108, 7.667, 10.056], [6.963, 2.756, 8.7], [8.35, 3.206, 9.465], [10.598, 1.681, 16.965], [1.742, 6.793, 5.769], [4.724, 8.871, 10.745], [8.683, 5.002, 7.147], [8.624, 0.113, 11.376], [8.132, 3.841, 12.593], [5.578, 2.828, 14.068], [5.403, 3.307, 6.742], [3.148, 7.397, 7.946], [1.824, 9.548, 8.27], [3.17, 6.574, 6.541], [3.683, 3.306, 8.72], [4.172, 9.455, 9.337], [6.164, 9.49, 11.112], [0.218, 2.491, 15.577], [9.698, 6.068, 10.645], [3.106, 3.975, 10.147], [4.785, 7.279, 10.52], [0.199, 6.823, 6.292], [8.494, 9.266, 6.863], [4.538, 7.1, 5.813], [6.724, 8.22, 5.292], [2.73, 2.752, 11.114], [1.493, 3.092, 13.359], [7.877, 6.436, 6.926], [0.592, 8.653, 8.857], [1.79, 5.006, 9.976], [10.077, 9.801, 9.341], [9.018, 0.405, 9.824], [0.83, 6.174, 10.646], [7.57, 9.472, 11.924], [7.638, 0.006, 9.102], [8.274, 6.402, 11.387], [0.47, 5.001, 14.79], [3.407, 5.007, 6.793], [8.854, 4.558, 8.721], [1.23, 6.126, 12.231], [5.357, 8.448, 6.23], [8.2, 5.462, 12.71], [4.016, 9.436, 6.572], [4.135, 2.624, 13.375], [8.147, 7.855, 6.081], [7.968, 3.675, 6.462], [6.979, 1.038, 6.754], [7.304, 10.127, 7.575], [2.711, 2.312, 12.672], [5.391, 5.841, 10.167], [4.396, 8.633, 17.964], [4.506, 4.257, 7.709], [0.11, 7.644, 7.694], [5.345, 5.358, 8.622], [8.213, 7.984, 11.711], [3.329, 9.028, 8.021], [9.567, 7.525, 5.313], [6.842, 2.643, 7.09], [8.253, 3.447, 11.035], [7.603, 6.814, 19.916], [3.766, 9.142, 12.023], [2.764, 9.735, 13.134], [4.357, 4.778, 10.859], [7.265, 9.832, 13.462], [6.966, 5.932, 10.529], [0.239, 3.468, 14.293], [3.291, 9.712, 14.659], [2.38, 0.735, 12.724], [10.542, 3.896, 25.769], [1.917, 9.768, 21.404], [5.104, 6.677, 20.675], [10.54, 10.587, 24.243], [5.29, 9.468, 23.956], [8.188, 0.457, 19.491], [2.412, 3.082, 21.973], [5.29, 6.746, 23.757], [5.291, 4.217, 23.947], [7.038, 3.897, 25.766], [4.344, 2.931, 21.561], [8.79, 9.472, 23.95], [5.57, 4.435, 20.827], [7.04, 5.335, 24.237], [10.543, 6.703, 25.708], [10.538, 1.453, 25.72], [7.412, 0.724, 17.175], [1.789, 9.467, 23.952], [7.058, 7.872, 22.246], [8.307, 4.287, 18.871], [1.789, 7.994, 25.34], [1.976, 1.596, 20.599], [5.311, 1.074, 21.403], [8.791, 4.222, 23.954], [8.325, 9.294, 15.913], [10.05, 0.207, 16.677], [10.596, 10.575, 22.079], [4.198, 6.76, 18.633], [5.298, 1.496, 23.759], [8.79, 6.749, 23.754], [3.537, 9.143, 25.77], [7.09, 5.114, 22.016], [3.766, 0.698, 17.144], [6.133, 3.049, 17.463], [7.595, 2.354, 18.637], [1.79, 2.748, 25.345], [8.571, 6.472, 21.557], [5.29, 7.996, 25.343], [10.093, 9.412, 18.906], [1.994, 9.105, 16.963], [10.542, 5.333, 24.237], [3.541, 6.7, 25.712], [1.795, 6.744, 23.754], [10.538, 9.144, 25.767], [3.54, 10.581, 24.242], [1.175, 8.07, 18.681], [7.039, 6.703, 25.711], [7.04, 9.145, 25.769], [8.791, 1.502, 23.759], [8.911, 0.889, 21.39], [1.792, 4.215, 23.95], [0.811, 8.108, 21.031], [3.541, 3.894, 25.767], [3.541, 5.333, 24.237], [8.789, 7.999, 25.339], [5.292, 2.749, 25.341], [3.543, 1.452, 25.712], [8.602, 6.356, 18.297], [1.786, 1.495, 23.762], [3.35, 8.137, 22.131], [3.548, 0.339, 22.199], [7.04, 10.587, 24.244], [10.28, 3.954, 19.5], [7.097, 0.459, 22.142], [3.296, 3.124, 18.91], [8.791, 2.749, 25.346], [9.429, 2.619, 20.808], [5.369, 9.438, 20.973], [7.045, 1.454, 25.719], [3.405, 5.116, 22.152], [1.414, 4.247, 20.811], [1.739, 6.363, 21.579], [3.026, 4.268, 16.231], [4.859, 6.246, 16.756], [5.829, 4.727, 16.778], [9.786, 7.416, 14.24], [1.416, 8.79, 13.121], [7.813, 8.339, 18.036], [10.319, 7.086, 17.567], [6.919, 10.302, 15.289], [10.422, 5.683, 22.256], [2.257, 9.814, 19.496], [2.039, 6.936, 15.095], [3.662, 9.552, 16.539], [9.937, 5.915, 19.89], [6.699, 3.244, 12.989], [1.669, 5.313, 16.482], [0.709, 4.392, 17.8], [8.705, 9.855, 17.794], [2.474, 6.668, 17.558], [6.072, 1.525, 14.85], [0.892, 7.136, 13.771], [5.498, 9.288, 15.773], [4.567, 0.89, 19.551], [6.511, 2.678, 20.386], [5.327, 4.999, 18.851], [5.258, 7.979, 21.914], [2.931, 1.456, 18.948], [1.492, 1.55, 17.756], [5.542, 4.14, 15.064], [9.596, 2.362, 18.047], [7.428, 5.464, 16.718], [2.564, 6.826, 19.826]]}, "run_times": ["melt and quench of 2 cells with the learned potential PET-MAD, 64 runs (175 atoms): 2,221 to 6,387 s each on 4 vCPUs (AMD EPYC, Intel Xeon).", "r²SCAN relaxation, 128 runs (175 atoms): 112 to 1,471 s each on 16 vCPUs (AMD EPYC, Intel Xeon).", "HSE06 single point, 4 runs (175 atoms): 628 to 1,194 s each on 16 vCPUs (AMD EPYC, Intel Xeon)."]}